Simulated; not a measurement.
{"formula": "Ca2Ag3", "space_group": "Cmce", "property": "plasma frequency and Fermi velocity", "method": {"name": "r²SCAN", "program": "The DFT code and BoltzTraP2 26.3.1", "known_error": "In our tests on 28 metals, its plasma frequencies missed the measured ones by 13% in the median and were mostly too high, most of all in the magnets Fe and FeSn, at 1.7 and 2.6 times the measured."}, "notes": ["BoltzTraP2 interpolated the bands from 374 irreducible k-points. The sums over the Fermi surface are at 300 K, without spin–orbit coupling. The plasma frequency is Drude's, unscreened. All electrons are taken to have one mean free path λ, which isn't calculated. Correlations that make electrons heavier are left out."], "values": {"plasma_frequency_eV": 4.47, "rms_fermi_velocity_1e5_m_per_s": 6.4, "resistivity_times_mean_free_path_1e-16_ohm_m2": 17.0, "lowest_plasma_frequency_eV": 3.68, "highest_plasma_frequency_eV": 5.44, "resistivity_times_mean_free_path_along_best_axis_1e-16_ohm_m2": 12.8, "resistivity_times_mean_free_path_along_worst_axis_1e-16_ohm_m2": 21.7}, "structure": {"cell": {"a": 5.772, "b": 9.988, "c": 8.508}, "sites": [["Ca", "8f", 0, 0.159, 0.4035], ["Ag", "4a", 0, 0, 0], ["Ag", "8e", 0.25, 0.4005, 0.25]], "relaxed_in": "r²SCAN", "starting_structure": "a calculated one from the Alexandria database"}, "ground_state": {"method": "r²SCAN", "program": "dft", "energy_above_hull_meV_per_atom": 30, "magnetic_order": "none"}, "notes_on_the_results": {"notes": ["The plasma frequency is 5.44 eV along c, 4.09 along a and 3.68 along b, with a root mean square of 4.47. On their own k-mesh, these sums have 0.46 states per eV and atom at the Fermi level.", "The resistivity times λ is 12.8 × 10⁻¹⁶ Ω m² along c, 19.1 along a and 21.7 along b, with a harmonic mean of 17.0."]}, "run_times": {"this_property": ["r²SCAN single point with band energies, 5 runs (10 atoms, 180 k-points): from 11 s (bands at 60 k-points) to 28 s (bands at 320 k-points) on 16 vCPUs (AMD EPYC), summing to 1.7 min.", "BoltzTraP2, band interpolation and Boltzmann transport, 3 runs (10 atoms, 7 bands): from 5 s (60 irreducible k-points) to 6 s (374 irreducible k-points) on 4 vCPUs (AMD EPYC), summing to 17 s.", "Together these used 29 vCPU-minutes."]}}